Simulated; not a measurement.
{"formula": "NaLiF2", "space_group": "R-3m", "property": "electric field gradients and quadrupole couplings", "method": {"name": "r²SCAN", "program": "dft", "known_error": "In our tests on 74 crystals, 83 quadrupole couplings of various elements lay typically 10% from the measured ones, and within 25% four times in five, though small ones can be far off."}, "notes": ["The gradients are for atoms at rest. Vzz is the tensor's principal value of largest size. A coupling is the size of eQVzz/h, for the isotope's tabulated quadrupole moment Q (Stone, IAEA, INDC(NDS)-0833, 2021).", "The remaining notes are on the crystal's structure and ground state.", "The gap of a halide in r²SCAN is typically 25 to 35% too narrow, by our tests."], "values": {"sites": {"Na": {"Vzz_1e21_V_per_m2": -0.87, "asymmetry": 0.0, "Vzz_axis": "along c", "isotope": "23Na", "quadrupole_coupling_size_MHz": 2.19, "highest_NQR_line_MHz": 1.09}, "Li": {"Vzz_1e21_V_per_m2": 0.085, "asymmetry": 0.0, "isotope": "7Li", "quadrupole_coupling_size_MHz": 0.082, "highest_NQR_line_MHz": 0.041}, "F": {"Vzz_1e21_V_per_m2": -0.118, "asymmetry": 0.0}}}, "structure": {"cell": {"a": 3.033, "c": 15.074}, "sites": [["Na", "3a", 0, 0, 0], ["Li", "3b", 0, 0, 0.5], ["F", "6c", 0, 0, 0.2409]], "relaxed_in": "r²SCAN", "starting_structure": "a calculated one from the Alexandria database"}, "ground_state": {"method": "r²SCAN", "program": "dft", "energy_above_hull_meV_per_atom": 42, "magnetic_order": "none"}, "run_times": {"this_property": ["r²SCAN single point with electric field gradients (4 atoms, 864 k-points): 8 s on 4 vCPUs (Intel Xeon)."]}}